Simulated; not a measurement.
{"formula": "BaGd2Si3O10", "space_group": "P2_1/m", "property": "refractive index and optical absorption", "method": {"name": "r²SCAN by independent particles, moved to HSE06's gap, without excitons, local fields, phonons or spin–orbit coupling", "program": "dft", "known_error": "We have no test on magnets, and in our tests on 54 other crystals with direct gaps over 1.2 eV, it missed the refractive index measured below the gap by 3% on average."}, "notes": ["In a magnet one shift for all transitions is crude, and those within an ion's own shell, which colour many such crystals, are missing. r²SCAN misplaces the f levels of Gd, so the transitions from or to them are unreliable.", "The onsets share the error of HSE06's gap. In our tests on 19 crystals other than halides to which it gave over 6 eV, HSE06 missed the measured gap, mostly an edge of absorption, by 0.65 eV on average, and was usually too narrow.", "The remaining notes are on the crystal's structure and ground state.", "The gap in r²SCAN is typically 20 to 30% too narrow, by our tests.", "r²SCAN can choose the wrong magnetic order, or give one to a crystal that really has none."], "values": {"refractive_index_at_long_wavelengths": 1.72, "electronic_permittivity": 2.96, "refractive_index_at_589_nm": 1.74, "refractive_index_at_589_nm_by_polarisation": {"along b": 1.72, "at 42° from c": 1.74, "at 26° from a": 1.75}, "birefringence_at_long_wavelengths": 0.023, "birefringence_at_589_nm": 0.024, "abbe_number": 65, "onset_of_direct_absorption_at_1_per_μm_eV": 6.63, "onset_above_band_gap_eV": 0.09, "onset_of_direct_absorption_at_10_per_μm_eV": 7.81, "direct_absorption_at_589_nm_per_μm": 0, "efficiency_of_an_ideal_solar_cell_0.5_μm_thick_by_direct_absorption_percent": 0.0}, "structure": {"cell": {"a": 5.451, "b": 12.248, "c": 6.94, "beta": 106.4}, "sites": [["Ba", "2e", 0.2361, 0.25, 0.4841], ["Gd", "4f", 0.1612, 0.5976, 0.1872], ["Si", "2e", 0.4148, 0.25, 0.0113], ["Si", "4f", 0.3047, 0.5638, 0.7146], ["O", "2e", 0.1243, 0.25, 0.8662], ["O", "2e", 0.6207, 0.25, 0.8839], ["O", "4f", 0.1027, 0.5538, 0.8492], ["O", "4f", 0.1684, 0.626, 0.5073], ["O", "4f", 0.4253, 0.0531, 0.6878], ["O", "4f", 0.4505, 0.1428, 0.1593]], "relaxed_in": "r²SCAN", "starting_structure": "a measured one from the Crystallography Open Database"}, "ground_state": {"method": "r²SCAN", "program": "dft", "energy_above_hull_meV_per_atom": 4, "magnetic_order": "antiferromagnetic"}, "notes_on_the_results": {"notes": ["Every transition is moved up by 1.47 eV, which makes the least direct gap 6.56 eV, as in HSE06. That is also its band gap, to within 0.02 eV.", "The transition across r²SCAN's least direct gap, at Γ, is weak: its Kane energy 2|p|²/m is 0.01 eV, as a mean over polarisations. That is summed over the 3 transitions within about 0.03 eV of the lowest. The first transition at that point whose mean Kane energy is 1 eV or more lies 0.94 eV higher.", "The polarisations' onsets lie close together: their spread, from where one reaches 1 per μm to where all do, is 0.02 eV.", "Up to 14 eV, the mean ε₂, smoothed, has peaks of 0.35 at 6.9 eV and 3.8 at 10.0 eV."]}, "run_times": {"this_property": ["HSE06 single point with band energies (32 atoms, 12 k-points, bands at 10 k-points, spin-polarised): 5.0 min on 16 vCPUs (Intel Xeon).", "r²SCAN single point with independent-particle optics, 2 runs (32 atoms, 80 k-points, spin-polarised): 2.7 min (1 k-point for the optics, 118 empty bands) and 43 min (154 empty bands) on 16 vCPUs (AMD EPYC).", "Together these used 13 vCPU-hours."]}}